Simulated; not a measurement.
{"formula": "Ga(PHS3)(SH)", "space_group": "P1", "property": "spin–orbit splittings at the band edges", "method": {"name": "r²SCAN with spin–orbit coupling", "program": "dft", "known_error": "In our tests on 11 semiconductors with no atom heavier than tellurium, r²SCAN's split-off energies were typically 5% under the measured ones (in Carrier and Wei, arXiv:cond-mat/0403409), while its gaps are usually too narrow, and its spin splittings have had only one test against measurement (Sakano et al., arXiv:1205.3005)."}, "notes": ["The bands, and so the gap, were made self-consistent with spin–orbit coupling, with no atom moved.", "Coordinates of k are in the reciprocal axes of the conventional cell.", "The remaining notes are on the crystal's structure and ground state.", "The gap in r²SCAN+rVV10 is typically 20 to 30% too narrow, by our tests."], "values": {"r²SCAN_gap_without_the_coupling_eV": 2.71, "r²SCAN_gap_with_the_coupling_eV": 2.69, "valence_top_at": "near k = (−0.12, 0.19, 0.11)", "conduction_bottom_at": "near k = (0.07, −0.55, 0.4)", "valence_spin_splitting_meV": 28, "conduction_spin_splitting_meV": 4}, "structure": {"cell": {"a": 4.793, "b": 5.971, "c": 6.424, "alpha": 88.05, "beta": 106.51, "gamma": 111.41}, "sites": [["Ga", "1a", 0, 0, 0], ["P", "1a", 0.8083, 0.3851, 0.2264], ["H", "1a", 0.1612, 1.0495, 0.6375], ["H", "1a", 0.7099, 0.7663, 0.3398], ["S", "1a", 0.4218, 0.1264, 0.3042], ["S", "1a", 0.6227, 0.6768, 0.1274], ["S", "1a", 0.7829, 0.2839, 0.9102], ["S", "1a", 1.0107, 0.8311, 0.6993]], "relaxed_in": "r²SCAN+rVV10", "starting_structure": "a calculated one from the Alexandria database"}, "ground_state": {"method": "r²SCAN+rVV10", "program": "dft", "energy_above_hull_meV_per_atom": 87, "magnetic_order": "none"}, "notes_on_the_results": {"notes": ["Without the coupling, neither edge is a threefold level that lies clear of the other bands, so no split-off energy is given.", "Spins at the valence edge: the band's two branches lie 28 meV apart, with their spins roughly along [0 1 −1]. The edge is a valley away from the k-points at which time reversal makes them meet, so it has no linear coefficient.", "Spins at the conduction edge: the band's two branches lie 4.0 meV apart. The edge lies 0.125 Å⁻¹ from the zone-boundary point k = (0, 0.5, −0.5), where time reversal makes them meet, and 8.3 meV lower than the band there. That is more than the splitting, so the edge has been moved by something else, and no linear coefficient describes it."]}, "run_times": {"this_property": ["r²SCAN single point, 2 runs (8 atoms): 11 s (60 k-points) and 30 s (240 k-points) on 4 vCPUs (Intel Xeon).", "r²SCAN single point with band energies (8 atoms, 60 k-points, bands at 230 k-points): 10 s on 16 vCPUs (Intel Xeon).", "r²SCAN single point with band energies, 2 runs (8 atoms, 60 k-points): 17 s (bands at 45 k-points) and 18 s (bands at 53 k-points) on 4 vCPUs (Intel Xeon).", "r²SCAN+SOC single point with band energies (8 atoms, 60 k-points, with a search for the band edges over many further k-points): 32 s on 16 vCPUs (Intel Xeon).", "Together these used 16 vCPU-minutes."]}}